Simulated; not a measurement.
{"formula": "Sr2Ag2AsP", "space_group": "P-6m2", "property": "Bader charges", "method": {"name": "r²SCAN, with Bader's analysis of the density", "program": "our DFT code", "known_error": "In our tests on over 100 crystals, our DFT code's and VASP's mean charges of an element differed by 0.01 e in the median, and by about 0.3 e at most, in perchlorates, where our DFT code's match a calculation with all the electrons."}, "notes": ["Sites are numbered by element in the order of the structure's list, and are given only where an element's atoms differ by 0.05 e or more.", "A Bader charge is not an oxidation state: in a salt it's usually smaller, and in an alloy it also counts how the atoms share the space.", "Our own script averages the atoms' charges, and gives any maximum of the density on a bond between two like atoms of a non-metal or metalloid to those atoms."], "caution": "The crystal's structure or ground state is in some doubt; see the notes after the results.", "structure": {"cell": {"a": 4.475, "c": 8.345}, "sites": [["Sr", "2g", 0, 0, 0.2467], ["Ag", "1c", "1/3", "2/3", 0], ["Ag", "1f", "2/3", "1/3", 0.5], ["As", "1d", "1/3", "2/3", 0.5], ["P", "1e", "2/3", "1/3", 0]], "relaxed_in": "r²SCAN", "starting_structure": "a calculated one from the Open Quantum Materials Database"}, "values": {"mean_charges_e": {"Sr": 1.45, "Ag": -0.23, "As": -1.17, "P": -1.27}, "charges_of_unlike_sites_e": {"Ag1": -0.2, "Ag2": -0.27}, "mean_basin_volumes_Å3": {"Sr": 19.0, "Ag": 23.5, "As": 30.4, "P": 29.3}}, "ground_state": {"method": "r²SCAN", "program": "our DFT code", "energy_above_hull_meV_per_atom": 5, "magnetic_order": "none"}, "notes_on_the_results": {"notes": ["The remaining notes are on the crystal's structure and ground state.", "In r²SCAN, a gap as narrow as this crystal's is often half the real one, or less."]}, "run_times": {"this_property": ["Our DFT code, r²SCAN single point with Bader charges (6 atoms, 405 k-points): 13 s on 4 vCPUs (AMD EPYC)."]}}